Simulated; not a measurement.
{"formula": "RbCl", "space_group": "Fm-3m", "property": "the optical frequencies, with the atoms that move in each", "method": {"name": "lattice dynamics at Γ, starting from the crystal as relaxed in HSE06+D3", "program": "our DFT code", "run_in": "HSE06+D3", "as_run": ["Our DFT code calculated the vibrations at Γ by perturbation theory in HSE06+D3, for the relaxed crystal."], "in_general": "The harmonic frequencies at the zone centre of the primitive cell are calculated in the ground state's own method and magnetic order, for a metal or an insulator. They leave out the longitudinal shift, anharmonicity and the rest of the zone, so they can't show that a crystal is stable. Against 15 or more crystals' measurements, r²SCAN's and HSE06's highest frequency was typically 2 or 3% off, more if soft. Our DFT code gives the force constants, or VASP the forces on displaced atoms, from which our own scripts take them. The scripts impose the crystal's symmetry and the acoustic sum rule, and find the modes."}, "notes": ["Our DFT code calculated the vibrations at Γ by perturbation theory in HSE06+D3, for the relaxed crystal."], "structure": {"cell": {"a": 6.503}, "sites": [["Rb", "4a", 0, 0, 0], ["Cl", "4b", 0.5, 0.5, 0.5]], "relaxed_in": "HSE06+D3", "starting_structure": "a measured one from the Crystallography Open Database"}, "values": {"lowest_optical_vibration_at_Γ_in_cm⁻¹": 126, "highest_vibration_at_Γ_without_the_longitudinal_shift_in_cm⁻¹": 126}, "notes_on_the_results": {"notes": ["Optical vibrations at Γ in cm⁻¹: 126 (×3). Its kinetic energy is 71% Cl and 29% Rb. In a polar crystal these are the transverse frequencies.", "Each element's frequency in cm⁻¹, if one of its atoms moved in every primitive cell, all in step, with the other atoms held, as a root mean square over sites and directions: Rb 68 and Cl 106. The root mean square of all the frequencies at Γ, with the three acoustic ones as zero, is 89 cm⁻¹."]}, "run_times": {"this_calculation": ["Our DFT code, HSE06+D3 DFPT Γ-point phonons with their ground state (2 atoms, 5×5×5 k-mesh): 12 s on 16 vCPUs (Intel Xeon)."]}}